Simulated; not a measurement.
{"title": "Oxidant's insertion, on α-cristobalite SiO₂(101) with 4.9 single silanols per nm²: first SiH(NMe₂)₃ binds at O–H and loses NMe₂ as HNMe₂; and in this step O₃ enters a C–H bond of the grafted group's NMe₂", "sort": "oxidant's insertion", "process": "Steps of this sort occur in a co-reactant's half-cycle of atomic layer deposition. These molecules and this surface are one of many combinations that were calculated for comparison, and need not be a working process.", "equation": "O–SiH(NMe₂)₂* + O₃ → O–SiH(NMe₂)(NMeCH₂–OOOH)*", "notation": "A star marks what is bound to the surface. The atoms before a grafted atom count the surface's hydrogens that its ligands have taken, and it may be bonded to more. NMe₂ is dimethylamido.", "surface": "α-cristobalite SiO₂(101) with 4.9 single silanols per nm², carrying the product of O–H* + SiH(NMe₂)₃ → O–SiH(NMe₂)₂* + HNMe₂. Its Si atom is bonded to one O of the face's own", "molecules": ["SiH(NMe₂)₃, tris(dimethylamino)silane (3DMAS)", "O₃, ozone"], "series": [{"series": "on α-cristobalite SiO₂(101) with 4.9 single silanols per nm²: first a precursor of Si binds at O–H and loses NMe₂ as HNMe₂; and in this step O₃ enters a C–H bond of the grafted group's NMe₂", "what_changes": "the rest of the precursor", "here": "SiH(NMe₂)₃"}], "method": {"slab": "The slab was cut from the bulk crystal, with two sheets of tetrahedra. Its lowest layers are held at the bulk's places, and their cut bonds are capped with H. Its top was annealed with the learned potential PET-MAD-S 1.6, and r²SCAN+rVV10 then chose among several forms. The cell has r²SCAN+rVV10's own lattice constants. For this record DFT relaxed all but the 40 held atoms of the slab's 131 (Si₃₃C₄H₂₈N₂O₆₄), in a periodic cell of 12.86 by 12.86 Å at 99° (1.63 nm²) that is 27.5 Å high.", "dft": "Plane-wave PAW DFT in our DFT code, with a cutoff of 540 eV (around which the plane waves fade out), the Γ point alone, Gaussian smearing of 0.01 eV and a dipole correction. Each gas is one molecule in a box, at the same cutoff. Structures were converged on r²SCAN+rVV10's own forces, to 0.03 eV/Å unless a doubt says otherwise, by our optimiser, in which a learned potential only chooses the next point. Each energy is then a single point with a search for lower electronic states, magnetic ones included. The values in HSE06-D3(BJ), rev-vdW-DF2, RPBE and ωB97M-V are such single points on r²SCAN+rVV10's structures, and not those methods' own minima or saddles. RPBE has no dispersion term, so can put a state that dispersion binds, as it does a large adsorbed molecule, far too high. The values on a finer k-mesh are single points on the same structures. VASP 6.6.1 repeated r²SCAN+rVV10's single points, with its own PAW datasets and a cutoff of 600 eV.", "search": "Paths were searched with the potential PET-MAD (PET-MAD-S 1.6, learned from r²SCAN without spin), with D3(BJ) added. From 6 choices of reacting atoms it relaxed 288 poses with the bonds half made, tried to climb from 42 of them to saddles, and drove the bonds from 20 other starts, and found 22 paths, repeats included. A second learned potential made 182 further searches for saddles and relaxed 200 poses of the adsorbed gas. The path that is given began as the second potential's proposal. 7 of the lowest paths were then tried in DFT. The record gives one that runs downhill from the gas if there is one, and otherwise the lowest, preferring those without side reactions. Each saddle has a negative curvature in DFT, and was followed down on both sides. A lower path, or another reaction altogether, may exist. Any barrier between the gas and the path's start wasn't searched for in DFT.", "clusters": "A value “on a cluster” is the slab's in HSE06-D3(BJ), plus the named method's less HSE06-D3(BJ)'s on CH5NO3, which is cut from each structure around the reacting atoms, with H on its 2 cut bonds. A gas is its own cluster. Those runs are our DFT code's, all-electron and scalar-relativistic, with the functionals in x2c-TZVPPall with added diffuse functions, and with no counterpoise correction. CCSD(T) is on restricted Hartree–Fock orbitals, with a frozen core and frozen natural orbitals, in x2c-TZVPPall, and MP2 adds the step to x2c-QZVPPall with diffuse functions, without extrapolating. Whatever the cluster leaves out, such as most of a molecule's binding by dispersion, stays the hybrid's.", "zero_point_terms": "They are harmonic, from the vibrations of 8 atoms at and around the reacting bonds, with all the others held. Each is for r²SCAN+rVV10's own states, and needn't suit a method whose value is between others."}, "known_errors": ["This sort of step hasn't been checked against measurements. Where 17 of our saddles' energies from the gas were set against experiments, mostly for small molecules on silicon and metals, r²SCAN+rVV10 was off by 0.38 eV on average (70% of their mean size), and too low in 16. On the same structures the error was 0.30 eV (55%) in rev-vdW-DF2, 0.28 eV (51%) in RPBE.", "In 97 random steps of this kind, searched with one potential, a second search with twice the tries found a path more than 0.1 eV lower, or one with no barrier, in 16, where barriers averaged 0.9 eV. Three slower ones hadn't ended, and neither search can find a mechanism that wasn't among its routes.", "On our structures, mostly of non-metals, VASP's single points repeated 133 of r²SCAN+rVV10's barriers to 0.008 eV on average (1% of their mean size), and 159 reaction energies to 0.012 eV (1%). A finer k-mesh moved such values by under 0.01 eV on average (under 1%), and by 0.17 eV at most.", "Energies are electronic ones, extrapolated to no smearing, with no zero-point, thermal or entropy terms and no spin–orbit coupling. They hold for this slab and coverage, and the slab's size wasn't varied for this case."], "doubts": ["Ozone is partly a diradical, which one determinant describes poorly, so its barriers are less sure than the others'.", "Some of these results are doubtful; see the notes after them."], "reacting_bonds": {"site_and_mechanism": "at a CH₃ bonded to one N", "bonds_to_form": ["C116–O132", "H121–O134"], "bonds_to_break": ["C116–H121"]}, "outcome": "One saddle was found on the path.", "values": [{"quantity": "barrier, for a later part of the step", "definition": "The energy of the saddle less that of the path's start.", "eV": {"r²SCAN+rVV10": 0.03, "CCSD(T) on a cluster": null, "HSE06-D3(BJ)": 0.0, "rev-vdW-DF2": 0.08, "RPBE": 0.13, "ωB97M-V": -0.07, "ωB97M-V on a cluster": -0.1, "r²SCAN+rVV10 on a finer k-mesh": 0.03, "r²SCAN+rVV10 in VASP": 0.03}, "agreement": "The slab's 4 methods with dispersion disagree on the sign, and span 0.15 eV.", "zero_point_term_to_add_eV": {"r²SCAN+rVV10": 0.01}}, {"quantity": "saddle's energy from the gas, for a later part of the step", "definition": "The energy of the saddle less that of the reactants apart. It's negative where the saddle lies below the gas's level.", "eV": {"r²SCAN+rVV10": -1.46, "CCSD(T) on a cluster": null, "HSE06-D3(BJ)": -1.31, "rev-vdW-DF2": -1.26, "RPBE": -0.54, "ωB97M-V": -1.66, "ωB97M-V on a cluster": null, "r²SCAN+rVV10 on a finer k-mesh": -1.46, "r²SCAN+rVV10 in VASP": -1.49}, "agreement": "The slab's 4 methods with dispersion agree on the sign, and span 0.40 eV, or 27% of r²SCAN+rVV10's value. RPBE, without dispersion, has the same sign as r²SCAN+rVV10.", "zero_point_term_to_add_eV": {"r²SCAN+rVV10": 0.07}}, {"quantity": "reverse barrier, for a part of the step", "definition": "The energy of the saddle less that of the path's end.", "eV": {"r²SCAN+rVV10": 0.86, "CCSD(T) on a cluster": 0.97, "HSE06-D3(BJ)": 0.99, "rev-vdW-DF2": 0.73, "RPBE": 0.81, "ωB97M-V": 0.95, "ωB97M-V on a cluster": 0.97, "r²SCAN+rVV10 on a finer k-mesh": 0.86, "r²SCAN+rVV10 in VASP": 0.86}, "agreement": "The slab's 4 methods with dispersion span 0.26 eV, or 30% of r²SCAN+rVV10's value.", "zero_point_term_to_add_eV": {"r²SCAN+rVV10": -0.06}}, {"quantity": "largest rise", "definition": "Each method's own largest rise from one state to a later one, between the reactants and the products, among the states that it calculated. In r²SCAN+rVV10 it's from the path's start to the saddle.", "eV": {"r²SCAN+rVV10": 0.03, "CCSD(T) on a cluster": null, "HSE06-D3(BJ)": 0.0, "rev-vdW-DF2": 0.08, "RPBE": 0.13, "ωB97M-V": 0.0, "ωB97M-V on a cluster": 0.0, "r²SCAN+rVV10 on a finer k-mesh": 0.03, "r²SCAN+rVV10 in VASP": 0.03}, "agreement": "The slab's 4 methods with dispersion span 0.08 eV.", "zero_point_term_to_add_eV": {"r²SCAN+rVV10": 0.01}}, {"quantity": "adsorption energy, with the surface already a radical", "definition": "The energy of the adsorbed complex less that of the reactants apart. In that state the surface already has unpaired spins, so the gas isn't merely adsorbed. Only places near the reacting sites were searched.", "eV": {"r²SCAN+rVV10": -0.55, "CCSD(T) on a cluster": null, "HSE06-D3(BJ)": -0.07, "rev-vdW-DF2": -0.49, "RPBE": -0.14, "ωB97M-V on a cluster": null, "r²SCAN+rVV10 on a finer k-mesh": -0.55, "r²SCAN+rVV10 in VASP": -0.57}, "agreement": "The slab's 3 methods with dispersion agree on the sign, and span 0.48 eV, or 87% of r²SCAN+rVV10's value. RPBE, without dispersion, has the same sign as r²SCAN+rVV10.", "zero_point_term_to_add_eV": {"r²SCAN+rVV10": 0.02}}, {"quantity": "reaction energy", "definition": "The energy of the path's end less that of the reactants apart. It's negative where the step releases energy. The product is the minimum in which this path ends, and may not be the lowest.", "eV": {"r²SCAN+rVV10": -2.32, "CCSD(T) on a cluster": null, "HSE06-D3(BJ)": -2.29, "rev-vdW-DF2": -1.99, "RPBE": -1.34, "ωB97M-V": -2.61, "ωB97M-V on a cluster": null, "r²SCAN+rVV10 on a finer k-mesh": -2.32, "r²SCAN+rVV10 in VASP": -2.34}, "agreement": "The slab's 4 methods with dispersion agree on the sign, and span 0.62 eV, or 27% of r²SCAN+rVV10's value. RPBE, without dispersion, has the same sign as r²SCAN+rVV10.", "zero_point_term_to_add_eV": {"r²SCAN+rVV10": 0.13}}, {"quantity": "reaction energy to the lowest product found", "definition": "The same equation's energy, to the lowest product of a separate search over sites and conformers, which a learned potential proposed and DFT relaxed. No path to that product was calculated. This case's series take this value. Its route or site, before it relaxed: at a CH₃ bonded to one N. In it C123 is bonded to H127, H128, N124 and O132; H126 is bonded to O134; O132 is bonded to O133 and C123; O134 is bonded to H126 and O133.", "eV": {"r²SCAN+rVV10": -2.58, "HSE06-D3(BJ)": -2.57, "rev-vdW-DF2": -2.27, "RPBE": -1.53, "ωB97M-V": -2.8, "r²SCAN+rVV10 on a finer k-mesh": -2.58, "r²SCAN+rVV10 in VASP": -2.62}, "agreement": "The slab's 4 methods with dispersion agree on the sign, and span 0.53 eV, or 21% of r²SCAN+rVV10's value. RPBE, without dispersion, has the same sign as r²SCAN+rVV10."}], "notes": ["No rate is given, since the barrier or the vibrations that were calculated don't support one.", "CCSD(T) on a cluster gave no energy for the arriving gas, the path's start and the adsorbed complex. A closed shell or a doublet on the cluster can't stand for the slab's spin.", "ωB97M-V on a cluster gave no energy for the arriving gas and the adsorbed complex. A closed shell or a doublet on the cluster can't stand for the slab's spin."], "states": {"about": "All of these are r²SCAN+rVV10's, unless a key names another method. An atom's number is its place in the cell, and a bonded neighbour is any atom within about 1.3 times the sum of the covalent radii, which at a saddle can be a mere contact. Energies count from the surface before the step, with any arriving gas far away. An imaginary wavenumber is from DFT's curvature along a direction that the optimiser's model gave, so its size is a lower limit. Stiff vibrations are the harmonic ones above 1300 cm⁻¹, of the atoms around the reacting bonds alone. Atoms' moments are Hirshfeld's. A slab's gap and edges are those of the whole thin slab at its k-points, surface states and underside included, so they aren't the material's own. Where a molecule has no bound empty level, its LUMO is a state of its box. The dipole is the whole cell's, and is positive where its positive end is on top.", "in_order": [{"state": "the surface before the step", "is": "a minimum", "lengths_Å": {"C116–H121": 1.09}, "stiff_vibrations_per_cm": [1445, 1487, 1508, 2973, 3046, 3106], "bonded_neighbours_Å": {"C116": "H121 1.09, H120 1.09, H122 1.10, N115 1.47", "H121": "C116 1.09"}, "bader_charges_e": {"C116": 0.36, "H121": 0.01}, "gap_eV": {"r²SCAN+rVV10": 4.43, "HSE06-D3(BJ)": 5.27}, "band_edges_from_the_vacuum_eV": {"r²SCAN+rVV10": {"highest_filled": -5.44, "lowest_empty": -1.01}, "HSE06-D3(BJ)": {"highest_filled": -6.13, "lowest_empty": -0.86}}, "dipole_e_Å": 0.44}, {"state": "the arriving gas", "is": "a molecule of O₃", "bonded_neighbours_Å": {"O132": "O133 1.27", "O134": "O133 1.27"}, "bader_charges_e": {"O132": -0.1, "O134": -0.1}, "moments_muB": {"molecule": 0.0, "O132": 0.34, "O134": -0.34}, "homo_lumo_gap_eV": {"r²SCAN+rVV10": 2.37, "HSE06-D3(BJ)": 4.42}}, {"state": "the adsorbed complex", "is": "a minimum off the path, the lowest that was found with the gas whole, which may lie at another site", "energy_eV": -0.55, "lengths_Å": {"O134–H109": 1.73, "O132–H111": 1.76}, "stiff_vibrations_per_cm": [1417, 1452, 1481, 2969, 3015, 3150], "bonded_neighbours_Å": {"H109": "O105 0.98", "H111": "O107 0.98", "O132": "O133 1.33", "O134": "O133 1.30"}, "bader_charges_e": {"H109": 0.65, "H111": 0.65, "O132": -0.39, "O134": -0.31, "sum over the atoms from the gas": -0.57}, "moments_muB": {"cell": 0.0, "N115": 0.31, "O133": -0.27, "O134": -0.24, "O132": -0.16}, "gap_eV": {"r²SCAN+rVV10": 0.06, "HSE06-D3(BJ)": 0.17}, "dipole_e_Å": 0.63}, {"state": "the path's start", "is": "a minimum", "energy_eV": -1.49, "lengths_Å": {"C116–O132": 3.58, "H121–O134": 0.97, "C116–H121": 2.97}, "stiff_vibrations_per_cm": [1316, 1458, 1640, 3131, 3253, 3677], "bonded_neighbours_Å": {"C116": "H122 1.08, H120 1.08, N115 1.28", "H121": "O134 0.97", "O132": "O133 1.37", "O134": "H121 0.97, O133 1.51"}, "bader_charges_e": {"C116": 0.78, "H121": 0.58, "O132": -0.56, "O134": -0.64, "sum over the atoms from the gas": -1.28}, "gap_eV": {"r²SCAN+rVV10": 2.17, "HSE06-D3(BJ)": 3.31}, "dipole_e_Å": 1.0}, {"state": "the saddle", "is": "a saddle", "energy_eV": -1.46, "lengths_Å": {"C116–O132": 3.12, "H121–O134": 0.97, "C116–H121": 3.52}, "angles_deg": {"H121–C116–O132": 43, "C116–H121–O134": 26}, "imaginary_wavenumber_per_cm": 42, "stiff_vibrations_per_cm": [1323, 1477, 1686, 3131, 3252, 3693], "bonded_neighbours_Å": {"C116": "H122 1.08, H120 1.08, N115 1.27", "H121": "O134 0.97", "O132": "O133 1.40", "O134": "H121 0.97, O133 1.48"}, "bader_charges_e": {"C116": 0.8, "H121": 0.58, "O132": -0.6, "O134": -0.64, "sum over the atoms from the gas": -1.34}, "gap_eV": {"r²SCAN+rVV10": 1.84, "HSE06-D3(BJ)": 3.21}, "dipole_e_Å": 1.05}, {"state": "the path's end", "is": "a minimum", "energy_eV": -2.32, "lengths_Å": {"C116–O132": 1.47, "H121–O134": 0.97, "C116–H121": 3.73}, "stiff_vibrations_per_cm": [1319, 1362, 1438, 1472, 3010, 3105, 3609], "bonded_neighbours_Å": {"C116": "H122 1.09, H120 1.10, N115 1.41, O132 1.47", "H121": "O134 0.97", "O132": "O133 1.44, C116 1.47", "O134": "H121 0.97, O133 1.42"}, "bader_charges_e": {"C116": 0.85, "H121": 0.6, "O132": -0.55, "O134": -0.56, "sum over the atoms from the gas": -1.2}, "gap_eV": {"r²SCAN+rVV10": 3.92, "HSE06-D3(BJ)": 5.05}, "dipole_e_Å": 0.27}]}, "structures": {"about": "Positions in Å of the reacting groups and the atoms that hold them, with the vacuum along +z. The slab is periodic in its plane, so two bonded atoms may be printed a cell apart. The minima and saddles are r²SCAN+rVV10's.", "the path's start": "N115 4.57 11.22 16.70; C116 4.55 11.92 17.77; H120 3.75 11.80 18.49; H121 2.63 14.12 17.20; H122 5.38 12.57 17.99; O132 2.12 13.08 15.41; O133 3.39 13.58 15.54; O134 3.56 13.95 17.00", "the saddle": "N115 4.35 11.44 16.64; C116 4.20 12.35 17.52; H120 3.29 12.41 18.11; H121 2.90 15.34 16.19; H122 4.99 13.08 17.67; O132 2.15 13.16 15.31; O133 3.37 13.84 15.12; O134 3.59 14.67 16.33", "the path's end": "N115 4.23 12.11 16.79; C116 3.93 13.44 17.09; H120 3.31 13.53 18.00; H121 3.76 16.24 14.63; H122 4.82 14.06 17.19; O132 3.06 14.11 16.11; O133 3.87 14.40 14.95; O134 4.41 15.71 15.13"}, "notes_on_the_results": {"doubts": ["At the path's start C116–H121 parted already. No saddle was located for that, and one may lie higher.", "In the adsorbed complex the surface's own atoms have moments of 0.7 μB in all, where they had almost none. So an electron has already passed, or a bond has opened, and any value that counts from that state isn't from the unreacted gas.", "At the saddle none of the step's own bonds is clearly forming or breaking: each is either well beyond a bond's length or little changed by the unstable mode, in which H121 moves most. So it's either a very loose saddle or that of another motion on the way, such as a group's turning. Values that rest on it are this path's, and a better path may lie lower.", "The barrier counts from the path's start, in which a bond has already changed, and which lies 0.94 eV below the whole adsorbed gas."]}, "run_times": ["search for the lowest product with the learned potential PET-MAD and D3(BJ), 2 runs (134 to 141 atoms): 837 to 1,031 s each on 16 vCPUs (AMD EPYC, Intel Xeon).", "first guesses at the step's saddles with the learned potential PET-MAD and D3(BJ), 2 runs (134 to 141 atoms): 310 to 872 s each on 16 vCPUs (AMD EPYC, Intel Xeon).", "relaxations with a learned potential, and not DFT, 3 runs (131 to 134 atoms): 33 to 68 s each on one shared H100.", "checks of the proposed structures with the learned potential PET-MAD and D3(BJ), 3 runs (134 to 141 atoms): 33 to 310 s each on 8 vCPUs (AMD EPYC, Intel Xeon).", "r²SCAN+rVV10 relaxation in our DFT code, with the learned potential PET-MAD choosing the steps, 15 runs (112 to 134 atoms): 32 to 533 s each on 16 vCPUs (AMD EPYC, Intel Xeon).", "r²SCAN+rVV10 single point in our DFT code, with a search for lower electronic states, 21 runs (112 to 134 atoms): 43 to 554 s each on 16 vCPUs (AMD EPYC, AMD EPYC 9755, Intel Xeon).", "r²SCAN+rVV10 relaxation of a molecule in our DFT code, with the learned potential PET-MAD choosing the steps, 3 runs (3 to 29 atoms): 18 to 55 s each on 8 vCPUs (AMD EPYC).", "r²SCAN+rVV10 single point of a molecule in our DFT code, with a search for lower electronic states, 4 runs (3 to 29 atoms): 31 to 57 s each on 8 vCPUs (AMD EPYC).", "search for the step's paths with the learned potential PET-MAD and D3(BJ) (134 atoms): 16,679 s on 16 vCPUs (AMD EPYC).", "searches for saddles and their ends with a learned potential, and not DFT, 3 runs (134 atoms): 43 to 278 s each on one shared H100.", "r²SCAN+rVV10 search for saddles and their ends in our DFT code, with the learned potential PET-MAD choosing the steps, 3 runs (134 atoms): 5,216 to 19,419 s each on 16 vCPUs (AMD EPYC, Intel Xeon).", "rev-vdW-DF2 single point in our DFT code, with a search for lower electronic states, 3 runs (131 to 134 atoms): 38 to 562 s each on 16 vCPUs (AMD EPYC, AMD EPYC 9755, Intel Xeon).", "RPBE single point in our DFT code, with a search for lower electronic states, 3 runs (131 to 134 atoms): 29 to 160 s each on 16 vCPUs (AMD EPYC).", "HSE06-D3(BJ) single point in our DFT code, with a search for lower electronic states, 2 runs (134 atoms): 19 to 20 s each on one H100.", "ωB97M-V single point in our DFT code, with a search for lower electronic states (134 atoms): 42 s on one H100.", "rev-vdW-DF2 single point of a molecule in our DFT code, with a search for lower electronic states (3 atoms): 19 s on 8 vCPUs (AMD EPYC).", "RPBE single point of a molecule in our DFT code, with a search for lower electronic states (3 atoms): 10 s on 8 vCPUs (AMD EPYC).", "HSE06-D3(BJ) single point of a molecule in our DFT code, with a search for lower electronic states (3 atoms): 12 s on 8 vCPUs (AMD EPYC).", "ωB97M-V single point of a molecule in our DFT code, with a search for lower electronic states (3 atoms): 31 s on 8 vCPUs (AMD EPYC).", "HSE06-D3(BJ) single point in our DFT code, with a search for lower electronic states (131 atoms): 17 s on one H200.", "ωB97M-V single point in our DFT code, with a search for lower electronic states (131 atoms): 30 s on one H200.", "rev-vdW-DF2 single points on 3 structures in our DFT code, with a search for lower electronic states (134 atoms): 204 s on 16 vCPUs (AMD EPYC).", "RPBE single points on 3 structures in our DFT code, with a search for lower electronic states (134 atoms): 103 s on 16 vCPUs (AMD EPYC).", "HSE06-D3(BJ) single points on 3 structures in our DFT code, with a search for lower electronic states (134 atoms): 43 s on one H100.", "ωB97M-V single points on 3 structures in our DFT code, with a search for lower electronic states (134 atoms): 99 s on one H100.", "r²SCAN+rVV10 single points on 3 structures in our DFT code, with a search for lower electronic states (134 atoms): 403 s on 16 vCPUs (AMD EPYC).", "r²SCAN+rVV10 force constants by finite differences in our DFT code, 5 runs (131 to 134 atoms): 269 to 1,558 s each on 16 vCPUs (AMD EPYC, Intel Xeon).", "r²SCAN+rVV10 force constants by finite differences in our DFT code (3 atoms): 103 s on 8 vCPUs (AMD EPYC).", "single points of a molecule or a capped cluster in HSE06-D3(BJ), ωB97M-V, r²SCAN+rVV10, in a triple-zeta basis, in our DFT code, 4 runs (7 to 10 atoms): 5 to 6 s each on 8 vCPUs (AMD EPYC, AMD EPYC 9755).", "CCSD(T) of a molecule or a capped cluster in a triple-zeta basis, with MP2 in a quadruple-zeta one, in our DFT code, 4 runs (7 to 10 atoms): 6 to 52 s each on 8 vCPUs (AMD EPYC, AMD EPYC 9755)."]}